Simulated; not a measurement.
{"property": "XPS core-level shifts at a defect", "host": "silicon", "formula": "Si", "space_group": "Fd-3m", "defect": "As on a site of Si next to an interstitial O", "symbol": "As_Si–O_i(+1)", "charge": 1, "series": ["Core-level shifts of O in silicon", "Core-level shifts of As in silicon", "Core-level shifts of the host's atoms around a guest on a site of Si next to an interstitial O in silicon"], "method": "Every value is calculated by DFT, and not measured, in the plane-wave PAW program VASP 6.6.1. The cell has 216 sites, on a lattice from r²SCAN in our DFT code, with one mean-value k-point, a cutoff of 410 eV and the PAW files As_GW, O and Si_GW. The start is the lowest state of this charge in an earlier search of many sites, shapes and spins, in r²SCAN and HSE06. Its relaxation is in the meta-GGA r²SCAN, as a closed shell. That state's bonds, charges and core levels are used to choose at most three atoms, within 5.5 Å of the defect. On that structure, r²SCAN, the screened hybrid HSE06 and the GGA PBEsol give each one's binding energy as the difference of two total energies (ΔSCF), without and with a whole core hole. Its electron leaves the cell, the valence electrons relax, and the atoms and the other core electrons are held. The hole has no spin, and there is no spin–orbit coupling. Such an energy holds a constant of the PAW file, so only its shift is given, from a reference in the same supercell. Our own code aligns each cell with the perfect one by its far atoms' core levels, and takes out the potential of a charged defect's images, as Kumagai and Oba's point charges (Phys. Rev. B 89, 195205) in the crystal's calculated static permittivity. The warm-ups start from neutral atoms' density, which in a charged cell draws a harmless warning from VASP's mixer (BRMIX).", "definitions": "A positive shift is to a higher binding energy. It's that between two peaks of one sample, with one Fermi level, in the limit of few defects. A defect that moves the Fermi level also moves all the peaks together, which isn't counted. A charged defect's own potential is counted, with no screening by free carriers or by a nearby defect of the other sign. The initial-state part is from the Kohn–Sham core level in the ground state, and the screening part is the rest, which is negative where the electrons screen the hole better than at the reference. The final state is the one that an SCF with a closed shell reached, and there are no satellites, widths or intensities. Few atoms lie beside a dilute defect, so a shift doesn't show that its peak could be seen. A small v is a vacancy.", "lab_check": "This method missed its lab check, whose mark was a mean miss of 25%. On 36 shifts of a host's atom with one or two known bonds changed, r²SCAN's mean miss was 0.63 eV, or 56% of the measured shifts' mean size (59% in HSE06 and 52% in PBEsol). Of the 34 that were measured at 0.3 eV or more, it gave 33 the right sign and 1 almost no shift, but it gave the smaller shift of Si–H in silicon the wrong sign. All are lines of O, C, Si, Ge or As, so no metal's line was checked, and none was measured at a lone defect in a bulk crystal. They are of the same bond at a surface, at an interface or in a film, where its strain, screening and charge differ. Our shift was too large in 13 of the 14 where our defect was charged (mostly O–H), and too small in 15 of the 22 where it was neutral. On 6 shifts between two forms of a guest, mostly in heavily doped or implanted samples, r²SCAN's mean miss was 2.55 eV (89%), with every sign right. Most of that miss is from two shifts in SiO₂ between forms of opposite charge, which it made about 2.5 times too large.", "known_error": "In our tests in r²SCAN, a cell about twice as large moved 35 shifts at 16 charged defects by a mean 0.02 eV (1.5% of their mean size) and at most 0.08, and 12 shifts at 6 neutral ones by a mean 0.04 eV (6%) and at most 0.15, at a deep defect in silicon. A cutoff of 600 eV with harder PAW files for the light elements moved 20 shifts by a mean 0.01 eV (0.7%). Like atoms' core levels in the perfect cells differ by up to 0.04 eV, and mostly by under 0.01, so a shift of under 0.1 eV means little. Searching 61 defects again, with three times the random moves, found a lower state at 7 of their 183 stable charges (4%).", "notes": ["With one k-point, atoms that should be alike beside a deep defect in silicon can differ in their places and shifts, and the most shifted of them is the one given. ", "This PAW file for As freezes the shallow 3d shell that holds the hole, which can put its shifts off, above all beside O or F. ", "In our tests on a few gas molecules, the frozen core of this PAW file for Si made Si 2p shifts about 10% larger than all-electron ΔSCF's in PySCF with bonds to F or Cl, and about 20% with bonds to O."], "lines": [{"line": "O 1s", "atom": "O1", "which": "the defect's own O", "neighbours_in_r²SCAN": "2 Si at 1.60 to 1.63 Å", "against": "the line of O_i(0) in the same crystal", "shift_eV": {"r²SCAN": 0.5, "HSE06": 0.51, "PBEsol": 0.47}, "agreement_between_methods": "The three methods agree on the sign. They span 0.04 eV, or 8% of their mean size.", "parts_in_r²SCAN_eV": {"initial_state": 0.49, "screening": 0.01}, "alignment_and_images_included_in_r²SCAN_eV": 0.21, "reference_sites_in_r²SCAN": [{"neighbours": "2 Si at 1.61 Å"}]}, {"line": "As 3d", "atom": "As2", "which": "the defect's own As", "neighbours_in_r²SCAN": "4 Si at 2.38 to 2.43 Å and 1 O at 2.95 Å", "against": "the line of As_Si(+1) in the same crystal", "shift_eV": {"r²SCAN": -0.14, "HSE06": -0.14, "PBEsol": -0.13}, "agreement_between_methods": "The three methods agree on the sign. They span 0.01 eV, or 7% of their mean size.", "parts_in_r²SCAN_eV": {"initial_state": -0.17, "screening": 0.03}, "alignment_and_images_included_in_r²SCAN_eV": 0.01, "reference_sites_in_r²SCAN": [{"neighbours": "4 Si at 2.42 Å"}]}, {"line": "Si 2p", "atom": "Si3", "which": "the Si whose bonds the defect changes most, or one of several such, which is on or near a site of its own, 1.6 Å from the nearest part of the defect", "neighbours_in_r²SCAN": "1 O at 1.60 Å, 2 Si at 2.33 Å and 1 As at 2.39 Å", "against": "the line of Si in the perfect crystal", "shift_eV": {"r²SCAN": 1.41, "HSE06": 1.42, "PBEsol": 1.26}, "agreement_between_methods": "The three methods agree on the sign. They span 0.16 eV, or 12% of their mean size.", "parts_in_r²SCAN_eV": {"initial_state": 1.11, "screening": 0.3}, "alignment_and_images_included_in_r²SCAN_eV": 0.23, "reference_sites_in_r²SCAN": [{"neighbours": "4 Si at 2.36 Å"}]}], "structure_in_r²SCAN": {"shape": "One O lies between the sites, with 2 Si at 1.60 to 1.63 Å. One As lies on a 4-fold site of Si, with 4 Si at 2.38 to 2.43 Å and 1 O at 2.95 Å. Those two atoms are 2.95 Å apart. Of the host's other atoms, these have drawn apart: Si–Si from 2.36 to 3.19 Å.", "largest_force_eV_per_Å": 0.01, "triplet_above_the_closed_shell_at_this_structure_and_k_point_eV": 1.07, "nearest_and_most_shifted_atoms": {"columns": "atom, x, y and z (Å from the defect's middle), and initial-state shift (eV; As 3d, O 1s and Si 2p) from its own site in the perfect crystal, or for one of the defect's own atoms from its reference", "rows": ["O1 0.218 1.046 1.017 +0.49", "As2 -0.218 -1.046 -1.017 -0.17", "Si3 1.362 0.231 0.247 +1.11", "Si4 -0.532 2.041 2.062 +0.56", "Si5 1.167 -2.408 -2.384 +0.72", "Si6 -1.638 0.473 -2.278 +0.87", "Si7 -1.643 -2.306 0.500 +0.86", "Si8 -1.743 3.293 0.519 +0.05", "Si9 -1.734 0.488 3.311 +0.05", "Si10 2.556 1.786 -1.008 +0.18", "Si11 2.544 -1.024 1.813 +0.19", "Si12 1.070 3.235 3.262 +0.06", "Si13 -0.283 -3.700 -3.676 +0.25", "Si14 2.481 -3.685 -0.902 +0.32", "Si15 -2.978 1.814 -0.848 +0.37", "Si16 2.483 -0.925 -3.660 +0.32", "Si17 -2.991 -0.927 -3.615 +0.34", "Si18 -2.981 -0.875 1.840 +0.37"]}, "references": {"As_Si(+1)": "One As lies on a 4-fold site of Si, with 4 Si at 2.42 Å.", "O_i(0)": "One O lies between the sites, with 2 Si at 1.61 Å. Of the host's other atoms, these have drawn apart: Si–Si from 2.36 to 3.21 Å."}, "primitive_cell_Å": ["0.0000 2.7221 -2.7221", "-2.7221 -2.7221 0.0000", "0.0000 2.7221 2.7221"], "supercell_matrix": [[-3, -6, -3], [-3, 0, 3], [-3, 0, -3]], "nearest_image_Å": 16.3}, "run_times": ["r²SCAN relaxation in VASP, with core levels and a triplet's single point, 2 runs (216 to 217 atoms): 1,992 to 3,125 s each on 16 vCPUs (AMD EPYC).", "r²SCAN relaxation of the perfect cell in VASP, with core levels and Bader charges (216 atoms): 645 s on 16 vCPUs (AMD EPYC).", "r²SCAN relaxation in VASP, with core levels, a triplet's single point and Bader charges (217 atoms): 2,161 s on 16 vCPUs (AMD EPYC).", "r²SCAN single point in VASP, and its Bader charges in critic2 (216 atoms): 600 s on 16 vCPUs (AMD EPYC).", "r²SCAN single points without a core hole and with each, in VASP, from a semilocal warm-up, 4 runs (216 to 217 atoms): 970 to 4,089 s each on 16 vCPUs (AMD EPYC).", "HSE06 single point without a core hole, in VASP, from a semilocal warm-up, 4 runs (216 to 217 atoms): 932 to 1,784 s each on 16 vCPUs (AMD EPYC, Intel Xeon).", "HSE06 single point with a core hole, in VASP, from a semilocal warm-up, 6 runs (216 to 217 atoms): 1,311 to 2,442 s each on 16 vCPUs (AMD EPYC).", "PBEsol single points without a core hole and with each, in VASP, from a semilocal warm-up, 4 runs (216 to 217 atoms): 415 to 1,539 s each on 16 vCPUs (AMD EPYC).", "PBEsol single point without a core hole, in VASP, from a semilocal warm-up (216 atoms): 205 s on 16 vCPUs (AMD EPYC)."]}